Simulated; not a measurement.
{"formula": "FeAgZn2", "space_group": "R-3m", "property": "Bader charges", "method": {"name": "r²SCAN, with Bader's analysis of the density", "program": "our DFT code", "known_error": "In our tests on over 100 crystals, our DFT code's and VASP's mean charges of an element differed by 0.01 e in the median, and by about 0.3 e at most, in perchlorates, where our DFT code's match a calculation with all the electrons."}, "notes": ["A Bader charge is not an oxidation state: in a salt it's usually smaller, and in an alloy it also counts how the atoms share the space.", "Our own script averages the atoms' charges, and gives any maximum of the density on a bond between two like atoms of a non-metal or metalloid to those atoms.", "Electrons between the atoms, as in an electride, count as an atom's unless the density has a maximum there.", "The remaining notes are on the crystal's structure and ground state.", "r²SCAN puts the magnetic metals Cr, Fe and Co too low in energy beside many of their compounds, so one that has been made can seem unstable, most of all where that element is among its competing phases.", "r²SCAN can give a metal moments that are too large, or that the real one lacks, and can choose the wrong order."], "values": {"mean_charges_e": {"Fe": 0.08, "Ag": -0.18, "Zn": 0.05}, "mean_basin_volumes_Å3": {"Fe": 13.3, "Ag": 16.6, "Zn": 13.7}}, "structure": {"cell": {"a": 2.744, "c": 26.344}, "sites": [["Fe", "3a", 0, 0, 0], ["Ag", "3b", 0, 0, 0.5], ["Zn", "6c", 0, 0, 0.2548]], "relaxed_in": "r²SCAN", "starting_structure": "a calculated one from the Alexandria database"}, "ground_state": {"method": "r²SCAN", "program": "our DFT code", "energy_above_hull_meV_per_atom": 88, "magnetic_order": "antiferromagnetic"}, "run_times": {"this_property": ["Our DFT code, r²SCAN single point with Bader charges (8 atoms, 1,728 k-points, spin-polarised): 55 s on 16 vCPUs (Intel Xeon)."]}}